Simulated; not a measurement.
{"formula": "Li3MnBr6", "space_group": "P2_1/c", "property": "electric field gradients and quadrupole couplings", "method": {"name": "r²SCAN+U+rVV10 (U = 1.7 eV on Mn)", "program": "dft", "known_error": "In our tests on 74 crystals, none a known magnet or with a U, 83 quadrupole couplings lay typically 10% from the measured ones, but small ones can be far off, and in four salts with nearly degenerate d orbitals Fe's Mössbauer splittings were mostly 1.6 to 3 times too large."}, "notes": ["The gradients are for atoms at rest. Vzz is the tensor's principal value of largest size. A coupling is the size of eQVzz/h, for the isotope's tabulated quadrupole moment Q (Stone, IAEA, INDC(NDS)-0833, 2021). A site's number counts its element's sites in the structure's order.", "The gradients are those of the magnetic state, whose order, uneven filling of the orbitals or slight distortion can give a site a gradient or an asymmetry that the structure's symmetry forbids. Where it makes a site's atoms differ, the largest is given. An NQR line leaves out the hyperfine field of that order, which would split it.", "The remaining notes are on the crystal's structure and ground state.", "In our tests on five chlorides and bromides, the gap in r²SCAN with a U was up to 1.5 eV too narrow.", "r²SCAN+U+rVV10 can choose the wrong magnetic order, or give one to a crystal that really has none."], "caution": "Some of these results are doubtful; see the notes after them.", "structure": {"cell": {"a": 6.5, "b": 7.207, "c": 11.665, "beta": 118.95}, "sites": [["Li", "2a", 0, 0, 0], ["Li", "4e", 0.1461, 0.1193, 0.6722], ["Mn", "2d", 0.5, 0, 0.5], ["Br", "4e", 0.1088, 0.0502, 0.2491], ["Br", "4e", 0.2468, 0.6758, 0.0692], ["Br", "4e", 0.4023, 0.2081, 0.0736]], "relaxed_in": "r²SCAN+U+rVV10 (U = 1.7 eV on Mn)", "starting_structure": "a calculated one from the Alexandria database"}, "values": {"sites": {"Li1": {"Vzz_1e21_V_per_m2": -0.076, "asymmetry": 0.13, "isotope": "7Li", "quadrupole_coupling_size_MHz": 0.073, "highest_NQR_line_MHz": 0.037}, "Li2": {"Vzz_1e21_V_per_m2": 0.118, "asymmetry": 0.05, "isotope": "7Li", "quadrupole_coupling_size_MHz": 0.115, "highest_NQR_line_MHz": 0.057}, "Mn": {"Vzz_1e21_V_per_m2": -0.5, "asymmetry": 0.7, "isotope": "55Mn", "quadrupole_coupling_size_MHz": 4.0, "highest_NQR_line_MHz": 1.11}, "Br1": {"Vzz_1e21_V_per_m2": 10.3, "asymmetry": 0.95, "Vzz_axis": "at 68° to its shortest bond (to Li)", "isotope": "79Br", "quadrupole_coupling_size_MHz": 76.9, "highest_NQR_line_MHz": 43.8}, "Br2": {"Vzz_1e21_V_per_m2": 28.5, "asymmetry": 0.13, "Vzz_axis": "towards a neighbouring Mn", "isotope": "79Br", "quadrupole_coupling_size_MHz": 213, "highest_NQR_line_MHz": 107}, "Br3": {"Vzz_1e21_V_per_m2": 34.5, "asymmetry": 0.12, "Vzz_axis": "towards a neighbouring Mn", "isotope": "79Br", "quadrupole_coupling_size_MHz": 258, "highest_NQR_line_MHz": 129}}}, "ground_state": {"method": "r²SCAN+U+rVV10", "program": "dft", "energy_above_hull_meV_per_atom": 77, "magnetic_order": "ferromagnetic", "kind_of_order_is_decided_in_this_method": false}, "notes_on_the_results": {"notes": ["By Löwdin's projections, Br1's p orbital along the axis of Vzz holds 1.86 electrons, and the two across it 1.92 each on average; Br2's p orbital along the axis of Vzz holds 1.68 electrons, and the two across it 1.92 each on average; Br3's p orbital along the axis of Vzz holds 1.65 electrons, and the two across it 1.93 each on average. These counts move charge from anions to cations, so they compare only between sites with like neighbours, and to about 0.03 electron. In our tests such counts followed large changes of a gradient, but not always those of about 10%.", "Where the asymmetry is near 1, Vzz's sign and axis say little.", "The remaining notes are on the crystal's structure and ground state.", "The magnetic order is undecided, since the lowest states are too close to rank with confidence.", "The electrons with a U may settle in several states, and this is the lowest that a search found in this cell."]}, "run_times": {"this_property": ["r²SCAN+U+rVV10 single point with electric field gradients (20 atoms, 100 k-points, spin-polarised): 32 s on 16 vCPUs (Intel Xeon).", "r²SCAN+U+rVV10 single point (20 atoms, 100 k-points, spin-polarised): 51 s on 16 vCPUs (Intel Xeon).", "Together these used 22 vCPU-minutes."]}}